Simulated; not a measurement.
{"material": "amorphous In₃₃Sn₂₈Al₂₄Mg₁₅ oxide", "family": "amorphous oxide semiconductors", "design": {"base": "In", "second": "Sn", "second_percent": 28, "third": "Al", "third_percent": 24, "fourth": "Mg", "fourth_percent": 15}, "nominal_atomic_percent": {"Al": 9.36, "In": 12.87, "Mg": 5.85, "O": 61.01, "Sn": 10.92}, "method": "One cell of this glass, which learned potentials quenched from the melt and DFT then relaxed. One cell's values scatter about the glass's. Springs kept the hot anions from pairing. So fast a quench leaves more disorder than a real glass has, and the composition may really crystallise or unmix. VASP then calculated the cells in r²SCAN+rVV10 at one k-point, without spin. A cell counts as relaxed if no force is over 0.15 eV/Å. A learned potential proposes how the ions follow a strain or a field, and directions in which it slides are pinned. That can leave one cell's modulus a fifth too high. The moduli are Voigt's averages, an upper bound. Neighbours are counted within 1.32 times the cation's usual distance to its three nearest anions, and their means are over the cations. The mean bond length averages each kind of bond's median. The formation energy is from the elements' crystals and molecules, whose runs had their own cutoff and k-meshes, with no correction. The electrons' responses are plain r²SCAN's. The spectrum is of independent electrons on a finer mesh, with the empty bands raised by HSE06's shift. Tauc's line is fitted where α is 30,000 to 200,000 per cm, and no gap is given where it ends well below the cells' lowest transitions. The index is at 633 nm, from ε∞ in a finite field, with that spectrum's dispersion.", "check_against_measurements": {"summary": "Against measurements on dense films and bulk glasses of oxides and oxynitrides, this method's mean error, and its root-mean-square error in a change, were: density 1% low and 5% (45 cases); Young's modulus 18% low and 21% (29 cases); index 1% high and 3% (34 cases); dielectric constant κ 3% low and 37% (76 cases); Tauc gap 13% low and 23% (31 cases, and 1 with no value). Over amorphous materials of all sorts, they were 1% high and 2% for 50 bond lengths, and 1% high and 13% for 53 coordination numbers. No formation energy or thermal conductivity was compared.", "properties": {"density": {"bar": "met", "least_change_taken_as_resolved": "12%"}, "Young's modulus": {"bar": "missed, with an error in a change of 21% (23% among films), against a bar of 11% and 64% for predicting no change", "least_change_taken_as_resolved": "26%"}, "refractive index": {"bar": "missed, with an error in a change of 4.1% among films, against a bar of 3.5% and 19% for predicting no change", "least_change_taken_as_resolved": "7%"}, "dielectric constant κ": {"bar": "missed, with an error in a change of 37% (45% among films), against a bar of 15% and 90% for predicting no change", "least_change_taken_as_resolved": "57%"}, "mean bond length": {"bar": "missed, with an error in a change of 2.7% among films, against a bar of 2% and 22% for predicting no change", "least_change_taken_as_resolved": "4%"}, "mean coordination number": {"bar": "missed, with an error in a change of 13% (15% among films), against a bar of 10% and 69% for predicting no change", "least_change_taken_as_resolved": "17%"}}}, "atoms_in_the_cell": {"Al": 9, "In": 13, "Mg": 6, "O": 61, "Sn": 11}, "density_g_per_cm3": 5.785, "youngs_modulus_gpa": 132.747, "mean_coordination": 5.462, "mean_bond_length_angstrom": 2.057, "formation_energy_ev_per_atom": -2.24, "static_dielectric_constant": 13.597, "refractive_index": 1.967, "bulk_modulus_gpa": 125.722, "shear_modulus_gpa": 50.13, "electronic_dielectric_constant": 3.721, "hse06_gap_between_levels_at_gamma_ev": 2.724, "failures": [], "structure_from_the_learned_potential": {"cubic_cell_side_angstrom": 10.633, "positions_angstrom": {"Al": [[6.866, 8.815, 9.652], [1.292, 9.529, 1.823], [9.165, 5.277, 1.397], [1.843, 4.771, 6.336], [8.032, 6.346, 3.717], [1.328, 1.036, 10.279], [5.16, 2.941, 5.42], [8.141, 10.358, 6.714], [0.006, 0.246, 4.548]], "In": [[8.633, 3.147, 9.7], [9.619, 1.291, 2.022], [2.831, 6.217, 1.955], [3.84, 9.221, 10.531], [5.988, 6.106, 0.318], [2.956, 6.452, 8.527], [4.933, 10.06, 5.987], [2.47, 2.755, 4.224], [5.508, 8.159, 2.677], [5.884, 0.999, 8.485], [6.578, 3.626, 2.701], [7.009, 7.425, 7.18], [3.043, 2.468, 8.093]], "Mg": [[7.967, 2.194, 5.881], [0.168, 1.916, 7.089], [6.499, 0.474, 0.845], [0.981, 4.367, 9.894], [7.813, 9.785, 3.954], [9.093, 0.256, 9.379]], "O": [[6.72, 3.161, 4.717], [8.645, 9.052, 9.924], [9.924, 4.076, 0.426], [10.63, 10.241, 2.854], [6.831, 8.142, 0.92], [9.613, 3.287, 5.744], [4.995, 2.908, 7.181], [4.87, 9.939, 1.615], [2.968, 6.217, 6.35], [7.518, 1.386, 9.919], [7.139, 9.547, 8.0], [5.367, 8.017, 6.103], [4.213, 1.505, 4.81], [9.009, 6.711, 8.018], [0.382, 8.548, 4.901], [4.792, 2.593, 9.662], [6.608, 0.767, 6.43], [1.595, 7.843, 2.412], [8.373, 8.029, 3.23], [0.078, 8.938, 0.584], [8.372, 8.744, 5.956], [4.261, 7.384, 0.966], [3.854, 0.423, 7.648], [4.935, 4.61, 1.649], [0.244, 8.659, 7.821], [1.28, 0.8, 8.537], [3.015, 9.121, 5.931], [5.96, 5.548, 6.849], [0.946, 0.354, 5.999], [0.329, 5.751, 6.552], [1.427, 4.586, 4.377], [10.265, 1.194, 0.064], [2.2, 4.609, 0.997], [5.786, 1.83, 2.024], [8.555, 6.11, 5.502], [7.661, 3.559, 7.622], [8.882, 0.457, 4.951], [1.893, 2.908, 6.294], [6.278, 7.269, 9.152], [2.177, 2.56, 10.157], [9.684, 5.569, 3.113], [8.753, 3.008, 2.736], [2.92, 8.575, 8.78], [2.255, 4.47, 8.146], [2.617, 10.1, 3.232], [7.059, 4.531, 10.005], [0.447, 1.966, 3.716], [9.272, 6.776, 0.499], [9.133, 0.899, 7.556], [6.237, 6.537, 3.942], [7.49, 5.436, 2.027], [10.265, 3.572, 8.403], [5.642, 10.109, 9.931], [4.437, 5.317, 9.531], [3.723, 7.116, 3.755], [1.145, 6.392, 9.664], [3.136, 2.154, 2.29], [8.066, 10.455, 1.927], [2.199, 10.432, 0.537], [4.183, 4.257, 4.776], [5.759, 9.9, 4.002]], "Sn": [[5.818, 4.3, 8.431], [10.293, 7.655, 9.573], [10.231, 3.833, 3.939], [1.954, 9.892, 7.439], [9.995, 7.549, 6.242], [8.82, 8.6, 1.367], [4.366, 0.639, 2.963], [2.242, 8.401, 4.272], [3.73, 3.311, 0.679], [4.744, 6.185, 5.336], [9.231, 4.778, 7.1]]}}, "structure_relaxed_by_dft": {"cubic_cell_side_angstrom": 10.612, "positions_angstrom": {"Al": [[6.846, 8.787, 9.619], [1.291, 9.52, 1.811], [9.147, 5.272, 1.403], [1.835, 4.77, 6.318], [8.009, 6.343, 3.722], [1.33, 1.044, 10.256], [5.148, 2.92, 5.42], [8.123, 10.334, 6.69], [0.003, 0.275, 4.524]], "In": [[8.638, 3.116, 9.707], [9.58, 1.313, 2.01], [2.821, 6.197, 1.944], [3.842, 9.194, 10.511], [5.993, 6.091, 0.332], [2.97, 6.432, 8.525], [4.922, 10.034, 5.976], [2.463, 2.751, 4.21], [5.507, 8.139, 2.675], [5.884, 1.004, 8.469], [6.554, 3.638, 2.709], [6.996, 7.391, 7.15], [3.034, 2.467, 8.065]], "Mg": [[7.954, 2.191, 5.879], [0.167, 1.913, 7.072], [6.476, 0.483, 0.838], [0.99, 4.355, 9.879], [7.789, 9.789, 3.936], [9.108, 0.242, 9.357]], "O": [[6.707, 3.148, 4.715], [8.623, 9.028, 9.884], [9.921, 4.068, 0.447], [10.602, 10.232, 2.839], [6.817, 8.136, 0.9], [9.593, 3.286, 5.74], [4.984, 2.891, 7.178], [4.863, 9.926, 1.603], [2.954, 6.216, 6.335], [7.521, 1.36, 9.906], [7.118, 9.505, 7.959], [5.355, 7.991, 6.08], [4.201, 1.494, 4.809], [8.994, 6.687, 8.022], [0.373, 8.491, 4.867], [4.823, 2.579, 9.661], [6.592, 0.769, 6.415], [1.593, 7.831, 2.38], [8.315, 8.026, 3.214], [0.078, 8.949, 0.562], [8.369, 8.733, 5.923], [4.259, 7.356, 0.956], [3.83, 0.419, 7.64], [4.916, 4.613, 1.671], [0.256, 8.63, 7.802], [1.246, 0.784, 8.521], [3.004, 9.107, 5.905], [5.928, 5.522, 6.851], [0.938, 0.346, 5.977], [0.318, 5.731, 6.528], [1.429, 4.595, 4.353], [10.244, 1.224, 0.059], [2.186, 4.581, 1.001], [5.771, 1.839, 2.027], [8.514, 6.098, 5.505], [7.644, 3.537, 7.617], [8.861, 0.48, 4.932], [1.874, 2.905, 6.271], [6.246, 7.237, 9.123], [2.198, 2.553, 10.118], [9.655, 5.579, 3.121], [8.719, 3.027, 2.734], [2.918, 8.55, 8.763], [2.257, 4.465, 8.125], [2.61, 10.075, 3.218], [7.07, 4.516, 10.004], [0.443, 1.976, 3.703], [9.265, 6.769, 0.508], [9.104, 0.902, 7.541], [6.216, 6.491, 3.936], [7.471, 5.441, 2.017], [10.252, 3.565, 8.4], [5.635, 10.089, 9.895], [4.424, 5.268, 9.546], [3.714, 7.094, 3.739], [1.153, 6.378, 9.658], [3.126, 2.146, 2.28], [8.043, 10.448, 1.919], [2.2, 10.416, 0.529], [4.171, 4.235, 4.773], [5.748, 9.885, 3.993]], "Sn": [[5.816, 4.279, 8.437], [10.279, 7.638, 9.558], [10.207, 3.842, 3.935], [1.958, 9.868, 7.424], [9.978, 7.531, 6.234], [8.801, 8.598, 1.358], [4.355, 0.636, 2.957], [2.233, 8.372, 4.252], [3.739, 3.309, 0.678], [4.725, 6.164, 5.327], [9.208, 4.764, 7.104]]}}, "run_times": ["melt and quench on the learned potential PET-MAD-S 1.6 (with VASP's single points, to correct its pressure), 6 runs (97 to 100 atoms): 2,733 to 4,899 s each on 16 vCPUs (AMD EPYC).", "r²SCAN+rVV10 relaxation in VASP, 6 runs (97 to 100 atoms): 443 to 1,827 s each on 16 vCPUs (AMD EPYC).", "r²SCAN response to a field in VASP, 4 runs (100 atoms): 862 to 2,056 s each on 16 vCPUs (AMD EPYC, Intel Xeon).", "r²SCAN+rVV10 force constants in VASP, 4 runs (100 atoms): 794 to 1,162 s each on 16 vCPUs (AMD EPYC).", "r²SCAN+rVV10 elastic constants in VASP, 6 runs (97 to 100 atoms): 1,024 to 2,089 s each on 16 vCPUs (AMD EPYC, Intel Xeon).", "HSE06 levels in VASP, 4 runs (100 atoms): 214 to 396 s each on 16 vCPUs (AMD EPYC).", "r²SCAN optical spectrum in VASP, 4 runs (100 atoms): 1,398 to 2,191 s each on 16 vCPUs (AMD EPYC)."]}